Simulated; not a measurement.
{"fragment": "CFC(O)O", "formula": "C2O2F", "face": "Ir(100)", "about": "Part of a network of reactions for the thermal atomic layer deposition of Ir on itself. The slab was cut from the crystal at rev-vdW-DF2's lattice (a = 3.859 Å), and is 7.7 Å thick, with its lowest 60% of atoms held. In rev-vdW-DF2 its surface energy is 22% above that of the lowest face that was tried, (111). In rev-vdW-DF2's tests of this slab with Cl, CO and an adatom, a finer k-mesh than the energies' moved an energy of adsorption by up to 0.009 eV (0.5%), a wider cell (where the site was the same) by 0.02 eV (0.9%), and more held layers by 0.06 eV (3.3%), where the percentages are of those energies' mean size. This face is as it was cut. A real clean Ir(100) takes on a denser, nearly hexagonal top layer, which many adsorbates undo, and which wasn't calculated.", "method": "Plane-wave PAW DFT. rev-vdW-DF2 made the structures and vibrations, from starts that learned potentials proposed, and r²SCAN+rVV10, optB88-vdW and RPBE are single points on those structures. optB88-vdW is close kin to rev-vdW-DF2, so their agreement shows little, and RPBE has no dispersion, so it binds large fragments too weakly. A star marks what is adsorbed. Each fragment is alone in its cell on a clean face, where a film that grows is crowded and rough. Energies are electronic, with no zero-point energy unless they say so. The slab is Ir80, with its lowest 48 atoms held, in a cell of 1.19 nm² by 25 Å, with a dipole correction. Its k-mesh is 2×2 shifted for structures and 3×3 shifted for energies, which are extrapolated from a Gaussian smearing of 0.2 eV. Each energy had a search for lower electronic states. rev-vdW-DF2's also tested for a magnet, and the other methods have spin only where it found one. Free molecules and solids were relaxed in rev-vdW-DF2 too, in cells and meshes of their own, and each method has one cutoff for them and the slab. Atoms count as bonded within 1.22 times the sum of their covalent radii plus 0.1 Å, and hollows of different stacking aren't told apart. Wavenumbers are with the slab held still, so by the reduced mass the stretch of a bond to one of its atoms is too low, by up to about half where that atom is much the lighter.", "search": "The learned potential PET-MAD relaxed 112 starts, which were made by docking it at random sites. It then tried 96 changes to the lowest. Another learned potential relaxed 144 more starts. DFT relaxed 2 of the proposed structures.", "known_errors": ["Against 9 binding energies of H, O and small molecules on Ru, Rh and Ir, derived from measurements, the mean absolute error was 0.33 eV (29% of the mean size) in rev-vdW-DF2, 0.49 (43%) in r²SCAN+rVV10, 0.33 (29%) in optB88-vdW and 0.29 (25%) in RPBE. In rev-vdW-DF2, all of them were too strong. RPBE's error is mostly that of NH₃ and two alkanes, which it binds too weakly or not at all. In rev-vdW-DF2, 7 differences between them of over 0.2 eV (0.61 on average) were 25% off, and 100% had the right sign. So rev-vdW-DF2 missed our pass mark (0.2 eV and 25%, with differences under 50% off and 85% right in sign). Trends between faces are barely tested. No measured case had a halogen, a precursor or a large ligand, or was on Mo or a compound.", "A random 75 early fragments were searched again, about three times as hard and from another seed. In rev-vdW-DF2 that found a state over 0.1 eV lower (3% of a mean formation energy) in 6 of them, by at most 0.8 eV. The larger ones among them had had about 50 to 65 starts on PET-MAD, where later ones have 112."], "first_starts_that_became_something_else_on_PET-MAD": {"CC(O)O* + F*": 1}, "formation_energy_eV": {"reaction": "2 H2O(g) + 2 CH4(g) + HF(g) → CFC(O)O* + 6.5 H2(g)", "rev-vdW-DF2": 3.03, "r²SCAN+rVV10": 3.22, "optB88-vdW": 2.92, "RPBE": 4.37, "range": "1.45 eV, 43% of their mean size (0.30 eV without RPBE)", "signs": "agree"}, "in_rev-vdW-DF2": {"bonded": "O to 2 Ir; C to 2 Ir", "bonds_to_the_slab_Å": {"O1–Ir(s)": [2.11, 2.11], "C4–Ir(s)": [2.08, 2.08]}, "own_bonds_Å": {"O1–C2": 1.41, "C2–O3": 1.2, "C2–C4": 1.51, "C4–F5": 1.37}, "bader_charge_e": -0.8, "bader_charges_e": {"O1": -0.94, "C2": 1.47, "O3": -1.05, "C4": 0.33, "F5": -0.61}, "work_function_eV": {"clean": 5.81, "with_it": 6.34}, "d_band_centre_of_the_bonded_atoms_when_clean_eV": -2.02, "largest_move_of_a_slab_atom_Å": 0.1, "wavenumbers_cm-1": "52 127 157 274 282 311 334 442 504 674 707 839 975 1027 1753", "poses_and_their_eV_above_it_on_the_structures_mesh": [["O to 2 Ir; C to 2 Ir", 0.0], ["O to 1 Ir (×2); C to 2 Ir (×2)", 0.28]], "structure_Å": "O1 0.00 0.00 1.59; C2 -0.01 -1.15 2.40; O3 -0.02 -1.05 3.59; C4 0.00 -2.46 1.63; F5 0.00 -3.48 2.53; Ir(s) -1.45 0.13 0.06; Ir(s) 1.44 0.13 0.06; Ir(s) -1.36 -2.63 0.06; Ir(s) 1.36 -2.63 0.06"}, "run_times": ["a search for a fragment's poses with the learned potential PET-MAD (85 atoms): 627 s on 16 vCPUs (AMD EPYC).", "relaxations with a learned potential, and not DFT (85 atoms): 11 s on one shared H100.", "rev-vdW-DF2 relaxation of a slab, 3 runs (80 to 85 atoms): 58 to 196 s each on 16 vCPUs (Intel Xeon).", "rev-vdW-DF2 single point on a slab, with a search for lower electronic states, 3 runs (80 to 85 atoms): 29 to 766 s each on 16 vCPUs (AMD EPYC, Intel Xeon).", "r²SCAN+rVV10 single point on a slab, with a search for lower electronic states, 2 runs (80 to 85 atoms): 193 to 515 s each on 16 vCPUs (AMD EPYC, Intel Xeon).", "optB88-vdW single point on a slab, with a search for lower electronic states, 2 runs (80 to 85 atoms): 49 to 151 s each on 16 vCPUs (AMD EPYC, Intel Xeon).", "RPBE single point on a slab, with a search for lower electronic states, 2 runs (80 to 85 atoms): 56 to 182 s each on 16 vCPUs (AMD EPYC, Intel Xeon).", "rev-vdW-DF2 force constants of an adsorbate by finite differences in the DFT code (85 atoms): 1,275 s on 16 vCPUs (Intel Xeon)."]}